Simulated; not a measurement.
{"formula": "Ba4SrAg5", "space_group": "P4/mmm", "property": "Bader charges", "method": {"name": "r²SCAN, with Bader's analysis of the density", "program": "our DFT code", "known_error": "In our tests on over 100 crystals, our DFT code's and VASP's mean charges of an element differed by 0.01 e in the median, and by about 0.3 e at most, in perchlorates, where our DFT code's match a calculation with all the electrons."}, "notes": ["Sites are numbered by element in the order of the structure's list, and are given only where an element's atoms differ by 0.05 e or more.", "A Bader charge is not an oxidation state: in a salt it's usually smaller, and in an alloy it also counts how the atoms share the space.", "Our own script averages the atoms' charges, and gives any maximum of the density on a bond between two like atoms of a non-metal or metalloid to those atoms.", "Electrons between the atoms, as in an electride, count as an atom's unless the density has a maximum there."], "structure": {"cell": {"a": 4.046, "c": 20.213}, "sites": [["Ba", "2g", 0, 0, 0.1951], ["Ba", "2g", 0, 0, 0.3983], ["Sr", "1a", 0, 0, 0], ["Ag", "1d", 0.5, 0.5, 0.5], ["Ag", "2h", 0.5, 0.5, 0.0878], ["Ag", "2h", 0.5, 0.5, 0.297]], "relaxed_in": "r²SCAN", "starting_structure": "a calculated one from the Alexandria database"}, "values": {"mean_charges_e": {"Ba": 1.13, "Sr": 1.3, "Ag": -1.16}, "charges_of_unlike_sites_e": {"Ag1": -1.13, "Ag2": -1.2, "Ag3": -1.14}, "mean_basin_volumes_Å3": {"Ba": 30.2, "Sr": 21.6, "Ag": 37.7}}, "ground_state": {"method": "r²SCAN", "program": "our DFT code", "energy_above_hull_meV_per_atom": 45, "magnetic_order": "none"}, "run_times": {"this_property": ["Our DFT code, r²SCAN single point with Bader charges (10 atoms, 288 k-points): 33 s on 4 vCPUs (AMD EPYC)."]}}